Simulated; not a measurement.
{"formula": "CsK2MgF5", "space_group": "Immm", "property": "Bader charges", "method": {"name": "r²SCAN, with Bader's analysis of the density", "program": "our DFT code", "known_error": "In our tests on over 100 crystals, our DFT code's and VASP's mean charges of an element differed by 0.01 e in the median, and by about 0.3 e at most, in perchlorates, where our DFT code's match a calculation with all the electrons."}, "notes": ["A Bader charge is not an oxidation state: in a salt it's usually smaller, and in an alloy it also counts how the atoms share the space.", "Our own script averages the atoms' charges, and gives any maximum of the density on a bond between two like atoms of a non-metal or metalloid to those atoms.", "The remaining notes are on the crystal's structure and ground state.", "The gap of a halide in r²SCAN is typically 25 to 35% too narrow, by our tests."], "values": {"mean_charges_e": {"Cs": 0.9, "K": 0.88, "Mg": 1.79, "F": -0.89}, "mean_basin_volumes_Å3": {"Cs": 33.1, "K": 19.1, "Mg": 4.5, "F": 15.6}}, "structure": {"cell": {"a": 4.041, "b": 6.372, "c": 12.02}, "sites": [["Cs", "2a", 0, 0, 0], ["K", "4j", 0.5, 0, 0.2818], ["Mg", "2c", 0.5, 0.5, 0], ["F", "2d", 0.5, 0, 0.5], ["F", "8l", 0, 0.2166, 0.378]], "relaxed_in": "r²SCAN", "starting_structure": "a calculated one from the Alexandria database"}, "ground_state": {"method": "r²SCAN", "program": "our DFT code", "energy_above_hull_meV_per_atom": 5, "magnetic_order": "none"}, "run_times": {"this_property": ["Our DFT code, r²SCAN single point with Bader charges (9 atoms, 243 k-points): 7 s on 4 vCPUs (Intel Xeon)."]}}